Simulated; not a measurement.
{"formula": "Ag3MnPd3O8", "space_group": "C2/m", "property": "Bader charges", "method": {"name": "r²SCAN, with Bader's analysis of the density", "program": "our DFT code", "known_error": "In our tests on over 100 crystals, our DFT code's and VASP's mean charges of an element differed by 0.01 e in the median, and by about 0.3 e at most, in perchlorates, where our DFT code's match a calculation with all the electrons."}, "notes": ["Sites are numbered by element in the order of the structure's list, and are given only where an element's atoms differ by 0.05 e or more.", "A Bader charge is not an oxidation state: in a salt it's usually smaller, and in an alloy it also counts how the atoms share the space.", "Our own script averages the atoms' charges, and gives any maximum of the density on a bond between two like atoms of a non-metal or metalloid to those atoms.", "Electrons between the atoms, as in an electride, count as an atom's unless the density has a maximum there.", "The remaining notes are on the crystal's structure and ground state.", "Without a U, r²SCAN can turn an insulating oxide or halide with moments into a metal.", "r²SCAN can give a metal moments that are too large, or that the real one lacks, and can choose the wrong order."], "caution": "The crystal's structure or ground state is in some doubt; see the notes after the results.", "structure": {"cell": {"a": 10.971, "b": 5.979, "c": 8.015, "beta": 129.15}, "sites": [["Ag", "2a", 0, 0, 0], ["Ag", "4e", 0.25, 0.25, 0], ["Mn", "2d", 0, 0.5, 0.5], ["Pd", "2c", 0, 0, 0.5], ["Pd", "4f", 0.25, 0.25, 0.5], ["O", "4i", 0.0967, 0, 0.3234], ["O", "4i", 0.414, 0, 0.6449], ["O", "8j", 0.1439, 0.2629, 0.6741]], "relaxed_in": "r²SCAN", "starting_structure": "a calculated one from the Alexandria database"}, "values": {"mean_charges_e": {"Ag": 0.6, "Mn": 1.97, "Pd": 1.26, "O": -0.94}, "charges_of_unlike_sites_e": {"O1": -0.91, "O2": -0.93, "O3": -0.97}, "mean_basin_volumes_Å3": {"Ag": 21.5, "Mn": 6.7, "Pd": 12.8, "O": 11.6}}, "ground_state": {"method": "r²SCAN", "program": "our DFT code", "energy_above_hull_meV_per_atom": 99, "magnetic_order": "ferrimagnetic", "kind_of_order_is_decided_in_this_method": false}, "notes_on_the_results": {"notes": ["The remaining notes are on the crystal's structure and ground state.", "The magnetic order is undecided, since the lowest states are too close to rank with confidence."]}, "run_times": {"this_property": ["Our DFT code, r²SCAN single point with Bader charges (15 atoms, 576 k-points, spin-polarised): 60 s on 16 vCPUs (AMD EPYC)."]}}